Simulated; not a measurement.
{"formula": "Ti2IrPdAl2", "space_group": "P-6m2", "property": "plasma frequency and Fermi velocity", "method": {"name": "r²SCAN", "program": "The DFT code and BoltzTraP2 26.3.1", "known_error": "In our tests on 28 metals, its plasma frequencies missed the measured ones by 13% in the median and were mostly too high, most of all in the magnets Fe and FeSn, at 1.7 and 2.6 times the measured."}, "notes": ["BoltzTraP2 interpolated the bands from 240 irreducible k-points. The sums over the Fermi surface are at 300 K, without spin–orbit coupling. The plasma frequency is Drude's, unscreened. All electrons are taken to have one mean free path λ, which isn't calculated. Correlations that make electrons heavier are left out.", "These are the figures of the magnetic order that is given, and can change much with that order."], "caution": "The crystal's structure or ground state is in some doubt; see the notes after the results.", "values": {"plasma_frequency_eV": 3.35, "rms_fermi_velocity_1e5_m_per_s": 2.87, "resistivity_times_mean_free_path_1e-16_ohm_m2": 14.3, "lowest_plasma_frequency_eV": 3.26, "highest_plasma_frequency_eV": 3.4, "resistivity_times_mean_free_path_along_best_axis_1e-16_ohm_m2": 12.4, "resistivity_times_mean_free_path_along_worst_axis_1e-16_ohm_m2": 15.5}, "structure": {"cell": {"a": 4.417, "c": 5.34}, "sites": [["Ti", "2g", 0, 0, 0.2383], ["Ir", "1c", "1/3", "2/3", 0], ["Pd", "1f", "2/3", "1/3", 0.5], ["Al", "1d", "1/3", "2/3", 0.5], ["Al", "1e", "2/3", "1/3", 0]], "relaxed_in": "r²SCAN", "starting_structure": "a calculated one from the Open Quantum Materials Database"}, "ground_state": {"method": "r²SCAN", "program": "dft", "energy_above_hull_meV_per_atom": 82, "magnetic_order": "antiferromagnetic"}, "notes_on_the_results": {"notes": ["The plasma frequency is 3.40 eV in the ab plane and 3.26 along c, with a root mean square of 3.35. On their own k-mesh, these sums have 0.79 states per eV and atom at the Fermi level.", "The resistivity times λ is 15.5 × 10⁻¹⁶ Ω m² in the ab plane and 12.4 along c, with a harmonic mean of 14.3.", "The remaining notes are on the crystal's structure and ground state.", "DFT often gives a metal weak moments that the real one lacks, so this one's may not be real."]}, "run_times": {"this_property": ["r²SCAN single point with band energies, 5 runs (12 atoms, 605 k-points, spin-polarised): from 15 s (bands at 108 k-points) to 59 s (bands at 320 k-points) on 16 vCPUs (AMD EPYC), summing to 3.0 min.", "BoltzTraP2, band interpolation and Boltzmann transport, 3 runs (12 atoms, 20 bands): from 7 s (240 irreducible k-points) to 9 s (108 irreducible k-points) on 4 vCPUs (AMD EPYC), summing to 24 s.", "Together these used 50 vCPU-minutes."]}}